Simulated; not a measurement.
{"formula": "Mg4RhPdGe2", "space_group": "P-6m2", "property": "Bader charges", "method": {"name": "r²SCAN, with Bader's analysis of the density", "program": "our DFT code", "known_error": "In our tests on over 100 crystals, our DFT code's and VASP's mean charges of an element differed by 0.01 e in the median, and by about 0.3 e at most, in perchlorates, where our DFT code's match a calculation with all the electrons."}, "notes": ["Sites are numbered by element in the order of the structure's list, and are given only where an element's atoms differ by 0.05 e or more.", "A Bader charge is not an oxidation state: in a salt it's usually smaller, and in an alloy it also counts how the atoms share the space.", "Our own script averages the atoms' charges, and gives any maximum of the density on a bond between two like atoms of a non-metal or metalloid to those atoms.", "Electrons between the atoms, as in an electride, count as an atom's unless the density has a maximum there."], "values": {"mean_charges_e": {"Mg": 1.53, "Rh": -2.61, "Pd": -2.17, "Ge": -0.67}, "charges_of_unlike_sites_e": {"Ge1": -0.61, "Ge2": -0.72}, "mean_basin_volumes_Å3": {"Mg": 6.7, "Rh": 34.2, "Pd": 31.5, "Ge": 23.9}}, "structure": {"cell": {"a": 4.323, "c": 8.66}, "sites": [["Mg", "2g", 0, 0, 0.3313], ["Mg", "2h", "1/3", "2/3", 0.1622], ["Rh", "1a", 0, 0, 0], ["Pd", "1d", "1/3", "2/3", 0.5], ["Ge", "1e", "2/3", "1/3", 0], ["Ge", "1f", "2/3", "1/3", 0.5]], "relaxed_in": "r²SCAN", "starting_structure": "a calculated one from the Open Quantum Materials Database"}, "ground_state": {"method": "r²SCAN", "program": "our DFT code", "energy_above_hull_meV_per_atom": 46, "magnetic_order": "none"}, "run_times": {"this_property": ["Our DFT code, r²SCAN single point with Bader charges (8 atoms, 864 k-points): 27 s on 4 vCPUs (AMD EPYC)."]}}